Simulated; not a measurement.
{"formula": "Mo3O4(PO4)3", "space_group": "P-1", "property": "magnetic ground state among collinear orders", "method": {"name": "r²SCAN+U (U = 2.7 eV on Mo)", "program": "dft", "known_error": "On oxides and halides with a U in our tests, it told rightly whether a magnet has a net moment or is an antiferromagnet in 158 of 184, missed measured ordered moments by 0.3 μB on average, and gave an order to 10 of 11 that really have none. Its competing phases and elements may have used any of our builds. Put on one zero, their energies agreed within 0.13 meV per atom in nine of ten, but about one magnetic run in fifty ended in another state."}, "notes": ["The moments are spins alone, and a site's is that within a sphere whose radius is about 0.4 of its atom's shortest bond. That holds only a third to three quarters of a 4d or 5d ion's spin.", "A label such as Mo2 counts that element's sites, in the structure's order.", "The gap in r²SCAN+U may be too narrow, but a U on Mo or W can also open a gap in a crystal that is really a metal.", "A U can give moments to a compound with one d electron that really has none, as it does the metal SrVO₃, and VO₂, whose ions really pair."], "caution": "Some of these results are doubtful; see the notes after them.", "structure": {"cell": {"a": 6.468, "b": 7.778, "c": 12.512, "alpha": 79.87, "beta": 77.28, "gamma": 81.47}, "sites": [["Mo", "2i", 0.0321, 0.1901, 0.1566], ["Mo", "2i", 0.1963, 0.2066, 0.5312], ["Mo", "2i", 0.4046, 0.7457, 0.1621], ["P", "2i", 0.048, 0.4888, 0.3165], ["P", "2i", 0.3131, 0.8478, 0.425], ["P", "2i", 0.4414, 0.8505, 0.8889], ["O", "2i", 0.0354, 0.6448, 0.7369], ["O", "2i", 0.0628, 0.2854, 0.025], ["O", "2i", 0.1196, 0.7536, 0.4797], ["O", "2i", 0.1307, 0.9704, 0.155], ["O", "2i", 0.1441, 0.3973, 0.6291], ["O", "2i", 0.175, 0.6091, 0.2156], ["O", "2i", 0.1553, 0.036, 0.6327], ["O", "2i", 0.2001, 0.4035, 0.3909], ["O", "2i", 0.2746, 0.8278, 0.824], ["O", "2i", 0.2659, 0.0471, 0.4096], ["O", "2i", 0.3396, 0.2281, 0.1646], ["O", "2i", 0.3749, 0.7575, 0.0089], ["O", "2i", 0.3905, 0.7975, 0.305], ["O", "2i", 0.3904, 0.4105, 0.8419], ["O", "2i", 0.4347, 0.0481, 0.8938], ["O", "2i", 0.4912, 0.7799, 0.4882]], "relaxed_in": "r²SCAN+U (U = 2.7 eV on Mo)", "starting_structure": "a calculated one from the Materials Project"}, "values": {"magnetic_order": "ferromagnetic", "kind_of_order_is_decided_in_this_method": false, "net_moment_μB_per_formula_unit": 1.0, "magnetisation_T": 0.039, "site_moments_μB": {"Mo2": 0.43, "O7": -0.1}, "list_of_orders": [{"order": "spins opposed in none of the Mo2–Mo2 pairs at 4.64 Å, all at 4.71 Å and all at 11.42 Å", "energy_meV_per_magnetic_atom": -0.4}, {"order": "spins opposed in none of the Mo2–Mo2 pairs at 4.64 Å, all at 4.71 Å and none at 11.42 Å", "energy_meV_per_magnetic_atom": -0.4}, {"order": "spins opposed in all of the Mo2–Mo2 pairs at 4.64 Å, none at 4.71 Å and all at 11.42 Å", "energy_meV_per_magnetic_atom": -0.2}, {"order": "spins opposed in all of the Mo2–Mo2 pairs at 4.64 Å, none at 4.71 Å and none at 11.42 Å", "energy_meV_per_magnetic_atom": -0.2}, {"order": "parallel spins", "energy_meV_per_magnetic_atom": 0}]}, "ground_state": {"method": "r²SCAN+U", "program": "dft", "energy_above_hull_meV_per_atom": 15}, "notes_on_the_results": {"notes": ["By their coarse meshes of k-points, the list's energies can be several meV off.", "The lowest orders that were compared lie within 1 meV per magnetic atom of each other, so in this method the crystal would order only below about 10 K, if at all, unless other pairs of spins couple more strongly.", "The magnetic order is undecided, since the lowest states are too close to rank with confidence. One of them has opposed spins and no net moment, and the values are for another.", "No state is clearly lower than this one, of those found from 17 collinear starts. The list's distances and energies, per magnetic atom, are from rougher runs with fewer k-points, on the structure relaxed from parallel spins. With the full k-points, and relaxed only where that promised a gain, the best other state lies 0.4 meV per magnetic atom lower. That is so slight that parallel spins are shown by convention. The gap depends on the order: in r²SCAN+U and on the same k-points, another state, with opposed spins and no net moment, has a gap that is 0.14 eV wider. In the rougher runs, an opposed order at −0.2 meV per magnetic atom has a gap in r²SCAN+U that is 0.21 eV wider than parallel spins'. The list leaves out further states, from 0.0 up. The atoms that count as magnetic here are 1/3 of the Mo.", "The electrons with a U may settle in several states, and this is the lowest that a search found in this cell."]}}